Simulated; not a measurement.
{"formula": "TlScS2", "space_group": "P6_3/mmc", "property": "relaxed structure and formation energy", "method": {"name": "r²SCAN", "program": "our DFT code", "known_error": "On compounds other than oxides and halides in our tests, it missed measured formation enthalpies by 0.06 eV per atom and volumes by 1.6% on average. Its competing phases and elements may have used any of our builds. Put on one zero, their energies agreed within 0.13 meV per atom in nine of ten, but about one magnetic run in fifty ended in another state."}, "notes": ["A learned potential took the relaxation's first steps, and DFT finished it. No distortion of lower symmetry was looked for, except any that an order of spins or orbitals brings, so the crystal may be unstable against one.", "The values with spin–orbit coupling rest on a further run, with no atom moved. All the others leave it out. In our tests on six compounds, our DFT code and VASP differed by 0.01 eV per atom on average in the coupling's effect on the formation energy.", "The hull is built from a list of measured and predicted phases of these elements, in the same method. Most of those were relaxed by a learned potential and then loosely by DFT, which in a few left the potential's cell as it was.", "In our tests the cohesive energies of 22 transition metals missed by 0.4 eV per atom on average, and a compound carries its elements' errors in proportion.", "Without spin–orbit coupling, which lowers free atoms of Tl, Pb, Bi and Po, the cohesive energy is too high.", "The formation energy is relative to hcp Tl, hcp Sc (ferromagnetic in r²SCAN, unlike the real metal; the moments lower that metal by about 40 meV per Sc atom) and orthorhombic S₈.", "With spin–orbit coupling a gap in r²SCAN is usually too narrow, so it needn't be nearer the real one than the gap without."], "caution": "Some of these results are doubtful; see the notes after them.", "values": {"formation_energy_eV_per_atom": -1.594, "energy_above_hull_meV_per_atom": 0, "cohesive_energy_eV_per_atom": 4.6, "band_gap_eV": 1.2, "gap_is_direct": false, "least_direct_gap_eV": 1.98, "density_g_per_cm3": 5.61, "volume_Å3_per_atom": 23.21, "magnetic_order": "none", "formation_energy_with_spin_orbit_eV_per_atom": -1.556, "band_gap_with_spin_orbit_eV": 0.98, "least_direct_gap_with_spin_orbit_eV": 1.96, "dimensions_of_bonding": 3, "is_polar": false, "nearest_neighbours_Å": {"Sc–S": 2.6, "Tl–S": 3.19}, "neighbours": {"Tl": "6 S at 3.19 Å and 6 Tl at 3.79 Å [distorted TlS₆ trigonal prism]", "Sc": "6 S at 2.60 Å [ScS₆ octahedron, angles 87 to 93°]", "S": "3 Sc at 2.60 Å and 3 Tl at 3.19 Å"}, "shortest_distances_of_other_pairs_Å": {"Sc–Sc": 3.79}, "lowest_mixture_of_other_formulas": [{"formula": "TlSc3S5", "space_group": "Pnma", "share_of_atoms": 0.562, "formation_energy_eV_per_atom": -1.936, "structure_is_by_analogy": true}, {"formula": "Tl3ScS3", "space_group": "P2_1/m", "share_of_atoms": 0.438, "formation_energy_eV_per_atom": -1.109, "structure_is_from": "Alexandria"}], "energy_above_that_mixture_meV_per_atom": -20}, "measured": ["Measured: band gap 1.51 eV (optical)."], "structure": {"cell": {"a": 3.785, "c": 14.961}, "sites": [["Tl", "2c", "1/3", "2/3", 0.25], ["Sc", "2a", 0, 0, 0], ["S", "4f", "1/3", "2/3", 0.5945]], "relaxed_in": "r²SCAN", "before_relaxation": {"source": "a calculated one from the Materials Project", "space_group": "P6_3/mmc", "cell": {"a": 3.792, "c": 14.949}, "sites": [["Tl", "2c", "1/3", "2/3", 0.25], ["Sc", "2a", 0, 0, 0], ["S", "4f", "1/3", "2/3", 0.5947]]}}, "notes_on_the_results": {"notes": ["Through its 6 S, Tl shares edges with 6 Tl and 6 Sc, and corners with 6 Sc. Through its 6 S, Sc shares edges with 6 Tl and 6 Sc, and corners with 6 Tl.", "Another structure of this formula, one built by analogy with a form of TlLuS₂, in space group R-3m, lies 2 meV per atom above the crystal, which counts as a tie, and has nearly the same volume.", "The relaxed crystal is itself among the listed phases, one from the Materials Project, and the Materials Project or the COD lists a sample in its space group.", "No moments survive from a start with parallel spins.", "The band gap is indirect, from Γ to a point near k = (0.48, 0.04, 0). The least direct gap lies at Γ. Here k is in the reciprocal axes of the conventional cell.", "Without spin–orbit coupling, a narrow gap in r²SCAN of a compound of Sb, Te, Hg or Tl can be too wide as well as too narrow."]}, "run_times": {"relaxation_and_ground_state": ["Our DFT code, r²SCAN single point, 2 runs (8 atoms): 3 s (54 k-points) and 8 s (72 k-points, spin-polarised) on 4 vCPUs.", "Our DFT code, r²SCAN relaxation, 2 runs (8 atoms): 8 s (72 k-points, 5 steps) and 12 s (300 k-points, 4 steps) on 4 vCPUs (Intel Xeon 6975P-C).", "Our DFT code, r²SCAN single point with band energies, 3 runs (8 atoms, 72 k-points): from 10 s (bands at 56 k-points) to 15 s (bands at 14 k-points) on 4 vCPUs, summing to 36 s.", "Our DFT code, r²SCAN+SOC single point with band energies (8 atoms, 54 k-points, bands at 9 k-points): 10 s on 4 vCPUs (Intel Xeon Platinum 8488C).", "Our DFT code, r²SCAN+SOC single point with band energies (8 atoms, 54 k-points, with a search for the band edges over many further k-points): 6 s on 16 vCPUs (Intel Xeon).", "Together these used 6.7 vCPU-minutes."]}}